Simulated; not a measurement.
{"formula": "BiAsS3", "space_group": "Pnma", "property": "large polarons", "method": {"name": "r²SCAN+rVV10, by Fröhlich's model and Feynman's solution of it, from the band masses, the Born charges and the vibrations at Γ, with the response to a field in r²SCAN", "program": "dft", "known_error": "In our tests on six simple semiconductors and halides, the electrons' coupling lay within 20% of the value that follows from measurements in five (listed by Devreese, arXiv:cond-mat/0004497) and was half of it in CuCl (whose measured phonon we took from memory), and holes, edges of d or f bands and compounds of Pb, Bi or Po weren't tested."}, "notes": ["Spin–orbit coupling is left out. Where an edge is made of the levels of Bi or As, other than s levels, it can change that carrier's mass severalfold, and the other values change with the mass.", "Masses are in electron masses, at the polar phonons' energy from each band edge, and α is the Fröhlich coupling. The model leaves out short-range forces, which can trap a carrier whatever its α.", "Here k is in the reciprocal vectors of the cell that is given.", "The remaining notes are on the crystal's structure and ground state.", "With spin–orbit coupling a gap in r²SCAN+rVV10 is usually too narrow, so it needn't be nearer the real one than the gap without."], "caution": "Some of these results are doubtful; see the notes after them.", "structure": {"cell": {"a": 9.406, "b": 3.783, "c": 13.197}, "sites": [["Bi", "4c", 0.0041, 0.25, 0.1391], ["As", "4c", 0.1549, 0.25, 0.5696], ["S", "4c", 0.1611, 0.25, 0.973], ["S", "4c", 0.3028, 0.25, 0.7099], ["S", "4c", 0.4859, 0.25, 0.1263]], "relaxed_in": "r²SCAN+rVV10", "starting_structure": "a calculated one from the Alexandria database"}, "values": {"electron_frohlich_coupling": 0.995, "electron_polaron_binding_meV": 23, "electron_polaron_mass_m_e": 0.35, "hole_frohlich_coupling": null, "hole_polaron_binding_meV": null, "hole_polaron_mass_m_e": null, "mean_longitudinal_polar_phonon_meV": 25}, "ground_state": {"method": "r²SCAN+rVV10", "program": "dft", "energy_above_hull_meV_per_atom": 49, "magnetic_order": "none"}, "notes_on_the_results": {"notes": ["ε∞ is 12.70 and ε₀ is 95.5, and 1/ε∞ − 1/ε₀, as a mean over directions, is 0.0645. The longitudinal polar modes that screen most lie between 12 and 40 meV. One mean stands for them only roughly.", "Electrons, at a point near k = (0.44, 0, 0): the conductivity mass is 0.28, and α uses ⟨√m⟩² = 0.37. Summed over the polar modes, α is 0.99, and with a mean phonon of 23 meV the length √(ħ/2mω) is 21.0 Å. The polaron is bound by 23.5 meV, and its mass is 0.35. With the band's anisotropy, the coupling is taken to add to the polaron's mass as α = 1.26 would in a round band. By direction and band, the masses run from about 0.13 to 1.5 or more, so one mass stands for them only roughly.", "Holes, at a point near k = (0, 0.17, 0): the conductivity mass is 0.53, and α uses ⟨√m⟩² = 0.54. Summed over the polar modes, α is 1.15, and with a mean phonon of 25 meV the length √(ħ/2mω) is 16.9 Å. The polaron is bound by 28.8 meV, and its mass is 0.66. None of these numbers for the holes counts as a value, since in r²SCAN+rVV10 another valley at a point near k = (0.3, 0.06, 0), or a flat stretch of the band, lies within 0.05 eV of their edge, and the model leaves that out.", "The lowest vibration at Γ, at 18 cm⁻¹, is too near zero to tell whether the crystal would distort.", "With so narrow a calculated gap, ε∞ and a light band's mass can be far off, and the polarons' values with them.", "The remaining notes are on the crystal's structure and ground state.", "Spin–orbit coupling narrows the gap in r²SCAN+rVV10 little, if at all. In our tests on such compounds of Pb, Bi or Po, that gap was typically 20 to 30% narrower than HSE06's, which may itself be too wide."]}, "run_times": {"this_property": ["r²SCAN+rVV10 finite-difference Γ-point phonons with their ground state, 2 runs (20 atoms): 3.2 min (48 k-points) and 9.4 min (192 k-points) on 16 vCPUs (AMD EPYC).", "r²SCAN DFPT permittivity and Born charges with their ground state (20 atoms, 48 k-points, 240-point k-mesh for the density and further k-points of its own for the field's response): 2.5 min on 16 vCPUs (AMD EPYC).", "r²SCAN+rVV10 single point with band energies, 4 runs (20 atoms, 20 k-points): from 8 s (bands at 24 k-points) to 21 s (bands at 99 k-points) on 16 vCPUs (AMD EPYC), summing to 60 s.", "r²SCAN+rVV10 single point with band energies, 2 runs (20 atoms, 20 k-points): 12 s (bands at 1 k-point) and 14 s (bands at 11 k-points) on 4 vCPUs (AMD EPYC).", "Together these used 4.3 vCPU-hours."]}}